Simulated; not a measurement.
{"formula": "C7H6O4S3", "space_group": "P2_1/c", "property": "Bader charges", "method": {"name": "r²SCAN+rVV10, with Bader's analysis of the density", "program": "our DFT code", "known_error": "In our tests on over 100 crystals, our DFT code's and VASP's mean charges of an element differed by 0.01 e in the median, and by about 0.3 e at most, in perchlorates, where our DFT code's match a calculation with all the electrons."}, "notes": ["Sites are numbered by element in the order of the structure's list, and are given only where an element's atoms differ by 0.05 e or more.", "A Bader charge is not an oxidation state: in a salt it's usually smaller, and in an alloy it also counts how the atoms share the space.", "Our own script averages the atoms' charges, and gives any maximum of the density on a bond between two like atoms of a non-metal or metalloid to those atoms.", "The remaining notes are on the crystal's structure and ground state.", "In a crystal of molecules, the gap in r²SCAN+rVV10 was typically 35 to 45% narrower than by G₀W₀ in our tests."], "structure": {"cell": {"a": 13.068, "b": 9.314, "c": 7.849, "beta": 104.07}, "sites": [["C", "4e", 0.0481, 0.2352, 0.3971], ["C", "4e", 0.2096, 0.1204, 0.852], ["C", "4e", 0.2379, 0.2395, 0.3476], ["C", "4e", 0.2719, 0.5054, 0.3172], ["C", "4e", 0.3121, 0.7467, 0.3883], ["C", "4e", 0.3447, 0.1916, 0.338], ["C", "4e", 0.4422, 0.0109, 0.2417], ["H", "4e", 0.2706, 0.7128, 0.7598], ["H", "4e", 0.3033, 0.6799, 0.9912], ["H", "4e", 0.3952, 0.7288, 0.3941], ["H", "4e", 0.4298, 0.5999, 0.6999], ["H", "4e", 0.4647, 0.0753, 0.1409], ["H", "4e", 0.5026, 0.0194, 0.3639], ["O", "4e", 0.2639, 0.6137, 0.4232], ["O", "4e", 0.3187, 0.5087, 0.202], ["O", "4e", 0.3418, 0.0621, 0.2649], ["O", "4e", 0.4239, 0.2382, 0.8917], ["S", "4e", 0.0662, 0.6915, 0.065], ["S", "4e", 0.0857, 0.0873, 0.882], ["S", "4e", 0.144, 0.114, 0.3689]], "relaxed_in": "r²SCAN+rVV10", "starting_structure": "a measured one from the Crystallography Open Database"}, "values": {"mean_charges_e": {"C": 0.46, "H": 0.08, "O": -1.18, "S": 0.34}, "charges_of_unlike_sites_e": {"C1": -0.68, "C2": -0.17, "C3": -0.16, "C4": 1.73, "C5": 0.38, "C6": 1.72, "C7": 0.4, "O1": -1.15, "O2": -1.21, "O3": -1.15, "O4": -1.21, "S1": 0.2, "S2": 0.42, "S3": 0.4}, "mean_basin_volumes_Å3": {"C": 8.4, "H": 6.0, "O": 15.5, "S": 25.0}}, "ground_state": {"method": "r²SCAN+rVV10", "program": "our DFT code", "energy_above_hull_meV_per_atom": 262, "magnetic_order": "none"}, "run_times": {"this_property": ["Our DFT code, r²SCAN+rVV10 single point with Bader charges (80 atoms, 54 k-points): 86 s on 16 vCPUs (Intel Xeon)."]}}